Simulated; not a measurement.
{"series": "Adatoms on Pt(100)", "what_changes": "the adatom", "about": "These values are gathered from the members' own records, and the series may have further members that aren't given here. A pair of members is compared in the methods that have both. The methods disagree on it if two put it in opposite orders, each by more than any stated margin, and it's otherwise too close to tell if one is within that margin. Signs are counted likewise. A percentage is null where the mean size is within the margin. Agreement between methods doesn't show that they're right.", "quantities": [{"quantity": "barrier for hopping, in the easiest direction, in eV", "methods_and_checks": ["Plane-wave PAW in the DFT code. Sites and paths were searched on a learned potential that was corrected to each member's first method, and were converged in every semilocal one, while any hybrid's values are single points. A barrier for hopping is the highest saddle on the lowest route that was found from the adatom's lowest site to a copy of it, less that site's energy. On flat faces, mostly of metals, r²SCAN+rVV10's barriers have a median error of 26% against 87 measurements, which misses our mark of 20%."], "members": [{"member": "H", "r²SCAN+rVV10": 0.199, "PBEsol": 0.23, "RPBE": 0.177}, {"member": "B", "note": "Its own record lists a doubt.", "r²SCAN+rVV10": 1.414, "PBEsol": 1.573, "RPBE": 1.205}, {"member": "N", "r²SCAN+rVV10": 0.325, "PBEsol": 0.308, "RPBE": 0.271}, {"member": "O", "r²SCAN+rVV10": 0.281, "PBEsol": 0.284, "RPBE": 0.331}, {"member": "F", "note": "Its own record lists a doubt.", "r²SCAN+rVV10": 0.269, "PBEsol": 0.203, "RPBE": 0.096}, {"member": "Na", "r²SCAN+rVV10": 0.173, "PBEsol": 0.168, "RPBE": 0.166}, {"member": "Mg", "r²SCAN+rVV10": 0.8, "PBEsol": 0.763, "RPBE": 0.732}, {"member": "Al", "r²SCAN+rVV10": 1.394, "PBEsol": 1.343, "RPBE": 1.272}, {"member": "Si", "r²SCAN+rVV10": 1.584, "PBEsol": 1.569, "RPBE": 1.458}, {"member": "P", "r²SCAN+rVV10": 1.375, "PBEsol": 1.418, "RPBE": 1.258}, {"member": "S", "r²SCAN+rVV10": 0.933, "PBEsol": 1.024, "RPBE": 0.79}, {"member": "Cl", "r²SCAN+rVV10": 0.258, "PBEsol": 0.217, "RPBE": 0.287}, {"member": "Ti", "note": "Its own record lists a doubt, and the adatom is only metastable on the surface.", "r²SCAN+rVV10": 1.442, "PBEsol": 1.373, "RPBE": 1.314}, {"member": "V", "note": "Its own record lists a doubt, and the adatom is only metastable on the surface.", "PBEsol": 1.526, "RPBE": 1.409}, {"member": "Cr", "r²SCAN+rVV10": 0.877, "PBEsol": 1.065, "RPBE": 0.876}, {"member": "Mn", "r²SCAN+rVV10": 0.901, "PBEsol": 0.97, "RPBE": 0.827}, {"member": "Fe", "r²SCAN+rVV10": 1.295, "PBEsol": 1.236, "RPBE": 1.103}, {"member": "Co", "r²SCAN+rVV10": 1.049, "PBEsol": 1.169, "RPBE": 0.983}, {"member": "Ni", "r²SCAN+rVV10": 0.973, "PBEsol": 1.062, "RPBE": 0.902}, {"member": "Cu", "r²SCAN+rVV10": 0.829, "PBEsol": 0.853, "RPBE": 0.673}, {"member": "Ga", "r²SCAN+rVV10": 1.034, "PBEsol": 1.007, "RPBE": 0.81}, {"member": "Ge", "r²SCAN+rVV10": 1.042, "PBEsol": 1.04, "RPBE": 0.884}, {"member": "Y", "r²SCAN+rVV10": 0.887, "PBEsol": 0.883, "RPBE": 0.824}, {"member": "Zr", "r²SCAN+rVV10": 1.453, "PBEsol": 1.423, "RPBE": 1.354}, {"member": "Nb", "note": "Its own record lists a doubt, and the adatom is only metastable on the surface. A rearranged structure has an adsorption energy of -9.02 eV in r²SCAN+rVV10.", "r²SCAN+rVV10": 1.901, "PBEsol": 1.826, "RPBE": 1.751}, {"member": "Mo", "note": "Its own record lists a doubt, and the adatom is only metastable on the surface. A rearranged structure has an adsorption energy of -6.48 eV in r²SCAN+rVV10.", "r²SCAN+rVV10": 1.795, "PBEsol": 1.891, "RPBE": 1.745}, {"member": "Ru"}, {"member": "Rh", "note": "Its own record lists a doubt.", "r²SCAN+rVV10": 1.154, "PBEsol": 1.232, "RPBE": 1.028}, {"member": "Pd", "r²SCAN+rVV10": 0.853, "PBEsol": 0.922, "RPBE": 0.722}, {"member": "Ag", "r²SCAN+rVV10": 0.556, "PBEsol": 0.597, "RPBE": 0.419}, {"member": "In", "r²SCAN+rVV10": 0.689, "PBEsol": 0.681, "RPBE": 0.484}, {"member": "Sn", "r²SCAN+rVV10": 0.857, "PBEsol": 0.853, "RPBE": 0.721}, {"member": "Sb", "r²SCAN+rVV10": 1.222, "PBEsol": 1.219, "RPBE": 1.091}, {"member": "Hf", "r²SCAN+rVV10": 1.685, "PBEsol": 1.612, "RPBE": 1.536}, {"member": "Ta", "note": "Its own record lists a doubt, and the adatom is only metastable on the surface. A rearranged structure has an adsorption energy of -10.73 eV in r²SCAN+rVV10.", "r²SCAN+rVV10": 2.212, "PBEsol": 2.087, "RPBE": 2.017}, {"member": "Os", "note": "Its own record lists a doubt, and the adatom is only metastable on the surface. A rearranged structure has an adsorption energy of -7.19 eV in r²SCAN+rVV10.", "r²SCAN+rVV10": 1.611, "PBEsol": 1.689, "RPBE": 1.461}, {"member": "Ir", "note": "Its own record lists a doubt.", "r²SCAN+rVV10": 1.44, "PBEsol": 1.514, "RPBE": 1.28}, {"member": "Pt", "r²SCAN+rVV10": 1.111, "PBEsol": 1.169, "RPBE": 0.954}, {"member": "Au", "r²SCAN+rVV10": 0.666, "PBEsol": 0.727, "RPBE": 0.508}, {"member": "Pb", "r²SCAN+rVV10": 0.635, "PBEsol": 0.653, "RPBE": 0.532}, {"member": "Bi", "r²SCAN+rVV10": 1.067, "PBEsol": 1.07, "RPBE": 0.945}]}, {"quantity": "adsorption energy, in eV", "methods_and_checks": ["Plane-wave PAW in the DFT code. Sites and paths were searched on a learned potential that was corrected to each member's first method, and were converged in every semilocal one, while any hybrid's values are single points. An adsorption energy is from the clean slab and the free atom, and is negative where the atom binds. Against 26 measured adsorption energies of metal atoms, nearly all on metals, r²SCAN+rVV10's median error is 26% (0.53 eV; always guessing the measured median gives 15%), and it binds too strongly in 21. That misses our mark of 10%."], "members": [{"member": "H", "r²SCAN+rVV10": -3.136, "PBEsol": -3.172, "RPBE": -2.815}, {"member": "B", "note": "Its own record lists a doubt.", "r²SCAN+rVV10": -8.224, "PBEsol": -8.529, "RPBE": -7.577}, {"member": "N", "r²SCAN+rVV10": -4.528, "PBEsol": -5.266, "RPBE": -4.359}, {"member": "O", "r²SCAN+rVV10": -4.268, "PBEsol": -4.829, "RPBE": -3.927}, {"member": "F", "note": "Its own record lists a doubt.", "r²SCAN+rVV10": -3.395, "PBEsol": -3.612, "RPBE": -2.984}, {"member": "Na", "r²SCAN+rVV10": -3.344, "PBEsol": -3.196, "RPBE": -2.764}, {"member": "Mg", "r²SCAN+rVV10": -4.188, "PBEsol": -3.94, "RPBE": -3.25}, {"member": "Al", "r²SCAN+rVV10": -6.467, "PBEsol": -6.336, "RPBE": -5.477}, {"member": "Si", "r²SCAN+rVV10": -7.761, "PBEsol": -7.813, "RPBE": -6.825}, {"member": "P", "r²SCAN+rVV10": -6.803, "PBEsol": -7.088, "RPBE": -5.988}, {"member": "S", "r²SCAN+rVV10": -5.98, "PBEsol": -6.308, "RPBE": -5.115}, {"member": "Cl", "r²SCAN+rVV10": -3.478, "PBEsol": -3.527, "RPBE": -2.775}, {"member": "Ti", "note": "Its own record lists a doubt, and the adatom is only metastable on the surface.", "r²SCAN+rVV10": -7.767, "PBEsol": -8.446, "RPBE": -7.252}, {"member": "V", "note": "Its own record lists a doubt, and the adatom is only metastable on the surface.", "r²SCAN+rVV10": -6.363, "PBEsol": -7.04, "RPBE": -5.921}, {"member": "Cr", "r²SCAN+rVV10": -4.397, "PBEsol": -4.775, "RPBE": -3.82}, {"member": "Mn", "r²SCAN+rVV10": -5.043, "PBEsol": -5.209, "RPBE": -4.199}, {"member": "Fe", "r²SCAN+rVV10": -5.677, "PBEsol": -5.914, "RPBE": -4.712}, {"member": "Co", "r²SCAN+rVV10": -5.105, "PBEsol": -5.435, "RPBE": -4.197}, {"member": "Ni", "r²SCAN+rVV10": -4.885, "PBEsol": -5.201, "RPBE": -4.014}, {"member": "Cu", "r²SCAN+rVV10": -4.404, "PBEsol": -4.302, "RPBE": -3.32}, {"member": "Ga", "r²SCAN+rVV10": -5.458, "PBEsol": -5.366, "RPBE": -4.354}, {"member": "Ge", "r²SCAN+rVV10": -6.644, "PBEsol": -6.69, "RPBE": -5.614}, {"member": "Y", "r²SCAN+rVV10": -8.357, "PBEsol": -8.356, "RPBE": -7.21}, {"member": "Zr", "r²SCAN+rVV10": -9.258, "PBEsol": -9.767, "RPBE": -8.455}, {"member": "Nb", "note": "Its own record lists a doubt, and the adatom is only metastable on the surface. A rearranged structure has an adsorption energy of -9.02 eV in r²SCAN+rVV10.", "r²SCAN+rVV10": -8.383, "PBEsol": -9.024, "RPBE": -7.678}, {"member": "Mo", "note": "Its own record lists a doubt, and the adatom is only metastable on the surface. A rearranged structure has an adsorption energy of -6.48 eV in r²SCAN+rVV10.", "r²SCAN+rVV10": -5.937, "PBEsol": -6.794, "RPBE": -5.445}, {"member": "Ru", "r²SCAN+rVV10": -5.858, "PBEsol": -6.36, "RPBE": -4.926}, {"member": "Rh", "note": "Its own record lists a doubt.", "r²SCAN+rVV10": -5.16, "PBEsol": -5.826, "RPBE": -4.391}, {"member": "Pd", "r²SCAN+rVV10": -4.39, "PBEsol": -4.354, "RPBE": -3.185}, {"member": "Ag", "r²SCAN+rVV10": -3.541, "PBEsol": -3.411, "RPBE": -2.466}, {"member": "In", "r²SCAN+rVV10": -4.857, "PBEsol": -4.73, "RPBE": -3.742}, {"member": "Sn", "r²SCAN+rVV10": -6.17, "PBEsol": -6.158, "RPBE": -5.1}, {"member": "Sb", "r²SCAN+rVV10": -6.004, "PBEsol": -6.15, "RPBE": -5.01}, {"member": "Hf", "r²SCAN+rVV10": -9.793, "PBEsol": -9.908, "RPBE": -8.557}, {"member": "Ta", "note": "Its own record lists a doubt, and the adatom is only metastable on the surface. A rearranged structure has an adsorption energy of -10.73 eV in r²SCAN+rVV10.", "r²SCAN+rVV10": -9.808, "PBEsol": -10.207, "RPBE": -8.714}, {"member": "W", "note": "Its own record lists a doubt, and the adatom is only metastable on the surface. A rearranged structure has an adsorption energy of -8.91 eV in r²SCAN+rVV10.", "r²SCAN+rVV10": -7.987, "PBEsol": -8.522, "RPBE": -7.151}, {"member": "Os", "note": "Its own record lists a doubt, and the adatom is only metastable on the surface. A rearranged structure has an adsorption energy of -7.19 eV in r²SCAN+rVV10.", "r²SCAN+rVV10": -6.814, "PBEsol": -7.287, "RPBE": -5.775}, {"member": "Ir", "note": "Its own record lists a doubt.", "r²SCAN+rVV10": -6.199, "PBEsol": -6.822, "RPBE": -5.25}, {"member": "Pt", "r²SCAN+rVV10": -5.716, "PBEsol": -5.949, "RPBE": -4.606}, {"member": "Au", "r²SCAN+rVV10": -4.002, "PBEsol": -3.905, "RPBE": -2.805}, {"member": "Pb", "r²SCAN+rVV10": -5.651, "PBEsol": -5.686, "RPBE": -4.661}, {"member": "Bi", "r²SCAN+rVV10": -5.525, "PBEsol": -5.738, "RPBE": -4.616}], "agreement": {"margin": 0.02, "all methods": {"on_each_member's_sign": {"agree": 42, "disagree": 0}, "on_each_pair's_order": {"agree": 801, "disagree": 48, "too_close_to_tell": 12}}, "PBEsol against r²SCAN+rVV10": {"on_each_member's_sign": {"agree": 42, "disagree": 0}, "on_each_pair's_order": {"agree": 818, "disagree": 34, "too_close_to_tell": 9}, "mean_difference": -0.243, "mean_absolute_difference_as_percent_of_the_mean_size": 5.1, "mean_absolute_difference_in_changes_between_members_as_percent_of_their_mean_size": 16.9}, "RPBE against r²SCAN+rVV10": {"on_each_member's_sign": {"agree": 42, "disagree": 0}, "on_each_pair's_order": {"agree": 817, "disagree": 32, "too_close_to_tell": 12}, "mean_difference": 0.851, "mean_absolute_difference_as_percent_of_the_mean_size": 14.5, "mean_absolute_difference_in_changes_between_members_as_percent_of_their_mean_size": 14.9}}}, {"quantity": "barrier for exchange with a surface atom, in eV", "methods_and_checks": ["Plane-wave PAW in the DFT code. Sites and paths were searched on a learned potential that was corrected to each member's first method, and were converged in every semilocal one, while any hybrid's values are single points. In an exchange the adatom takes a surface atom's place, and that atom becomes the adatom. On flat faces, mostly of metals, r²SCAN+rVV10's barriers have a median error of 26% against 87 measurements, which misses our mark of 20%."], "members": [{"member": "Mg", "r²SCAN+rVV10": 1.018, "PBEsol": 1.104, "RPBE": 0.749}, {"member": "Al", "r²SCAN+rVV10": 0.562, "PBEsol": 0.637, "RPBE": 0.372}, {"member": "Ti", "note": "Its own record lists a doubt, and the adatom is only metastable on the surface.", "r²SCAN+rVV10": 0.543, "PBEsol": 0.634, "RPBE": 0.382}, {"member": "V", "note": "Its own record lists a doubt, and the adatom is only metastable on the surface.", "r²SCAN+rVV10": 0.359, "PBEsol": 0.293, "RPBE": 0.143}, {"member": "Cr", "r²SCAN+rVV10": 0.61, "PBEsol": 0.46, "RPBE": 0.385}, {"member": "Mn", "r²SCAN+rVV10": 0.762, "PBEsol": 0.734, "RPBE": 0.544}, {"member": "Fe", "r²SCAN+rVV10": 0.682, "PBEsol": 0.707, "RPBE": 0.492}, {"member": "Co", "r²SCAN+rVV10": 0.69, "PBEsol": 0.622, "RPBE": 0.501}, {"member": "Ni", "r²SCAN+rVV10": 0.666, "PBEsol": 0.729, "RPBE": 0.514}, {"member": "Cu", "r²SCAN+rVV10": 0.796, "PBEsol": 0.922, "RPBE": 0.656}, {"member": "Y", "r²SCAN+rVV10": 0.88, "PBEsol": 0.979, "RPBE": 0.694}, {"member": "Zr", "r²SCAN+rVV10": 0.609, "PBEsol": 0.697, "RPBE": 0.465}, {"member": "Nb", "note": "Its own record lists a doubt, and the adatom is only metastable on the surface. A rearranged structure has an adsorption energy of -9.02 eV in r²SCAN+rVV10.", "r²SCAN+rVV10": 0.28, "PBEsol": 0.36, "RPBE": 0.158}, {"member": "Mo", "note": "Its own record lists a doubt, and the adatom is only metastable on the surface. A rearranged structure has an adsorption energy of -6.48 eV in r²SCAN+rVV10.", "r²SCAN+rVV10": 0.21, "PBEsol": 0.159, "RPBE": 0.06}, {"member": "Ru", "r²SCAN+rVV10": 0.398, "PBEsol": 0.302, "RPBE": 0.25}, {"member": "Rh", "note": "Its own record lists a doubt.", "r²SCAN+rVV10": 0.487, "PBEsol": 0.499, "RPBE": 0.387}, {"member": "Pd", "r²SCAN+rVV10": 0.674, "PBEsol": 0.774, "RPBE": 0.601}, {"member": "Ag", "r²SCAN+rVV10": 0.9, "PBEsol": 1.011, "RPBE": 0.786}, {"member": "In", "r²SCAN+rVV10": 0.656, "PBEsol": 0.756, "RPBE": 0.553}, {"member": "Hf", "r²SCAN+rVV10": 0.588, "PBEsol": 0.698, "RPBE": 0.451}, {"member": "Ta", "note": "Its own record lists a doubt, and the adatom is only metastable on the surface. A rearranged structure has an adsorption energy of -10.73 eV in r²SCAN+rVV10.", "r²SCAN+rVV10": 0.15, "PBEsol": 0.266}, {"member": "Os", "note": "Its own record lists a doubt, and the adatom is only metastable on the surface. A rearranged structure has an adsorption energy of -7.19 eV in r²SCAN+rVV10.", "r²SCAN+rVV10": 0.181, "PBEsol": 0.068, "RPBE": 0.066}, {"member": "Ir", "note": "Its own record lists a doubt.", "r²SCAN+rVV10": 0.187, "PBEsol": 0.234, "RPBE": 0.151}, {"member": "Pt", "r²SCAN+rVV10": 0.408, "PBEsol": 0.46, "RPBE": 0.367}, {"member": "Au", "r²SCAN+rVV10": 0.603, "PBEsol": 0.736, "RPBE": 0.558}], "agreement": {"margin": 0.02, "all methods": {"on_each_member's_sign": {"agree": 25, "disagree": 0}, "on_each_pair's_order": {"agree": 246, "disagree": 21, "too_close_to_tell": 33}}, "PBEsol against r²SCAN+rVV10": {"on_each_member's_sign": {"agree": 25, "disagree": 0}, "on_each_pair's_order": {"agree": 255, "disagree": 19, "too_close_to_tell": 26}, "mean_difference": 0.0377, "mean_absolute_difference_as_percent_of_the_mean_size": 15.0, "mean_absolute_difference_in_changes_between_members_as_percent_of_their_mean_size": 34.0}, "RPBE against r²SCAN+rVV10": {"on_each_member's_sign": {"agree": 24, "disagree": 0}, "on_each_pair's_order": {"agree": 234, "disagree": 9, "too_close_to_tell": 33}, "mean_difference": -0.144, "mean_absolute_difference_as_percent_of_the_mean_size": 25.2, "mean_absolute_difference_in_changes_between_members_as_percent_of_their_mean_size": 26.9}}}]}